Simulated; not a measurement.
{"material": "Ta₅B₆ on 3C-SiC(001)", "family": "contacts to silicon carbide", "design": {"semiconductor": "3C-SiC", "face": "(001)", "contact": "Ta5B6"}, "name": "Ta₅B₆ on 3C-SiC(001)", "semiconductor": "3C-SiC", "semiconductor_face": "(001)", "contact": "Ta5B6", "contact_structure": "relaxed from COD 1511648", "contact_space_group": "Cmmm", "spin": "none, so any magnetic order is left out", "terminating_element": null, "segregated_element": null, "method": "Periodic cells of alternating semiconductor and contact, each with two interfaces and its own orientation of the contact, which takes the strain. The learned potential PET-MAD chose each cell's endings and arrangement. Our DFT code then relaxed all but the semiconductor's middle in r²SCAN (PAW, 480 eV). A barrier joins r²SCAN's Fermi level to the bulk's HSE06 band edges through the electrostatic potential in that middle, with spin–orbit coupling in the valence edge. It and the interface energy are means of the cell's two interfaces. The interface energy is against the bulk semiconductor and the strained contact, whose strain energy is the learned potential's, at the chemical potentials given, which are in the middle of any range that is left free, and against the pure element for any added atoms. That with no reservoir has each cell at the potentials that favour it least, of those that the two crystals allow. A relaxation has settled once its forces are under 0.12 eV/Å and the next step promises under 0.03 eV, or once they are under 0.35 eV/Å and two steps have gained under 0.03 eV.", "check_against_measurements": {"summary": "This method failed its comparison with measurements on such contacts. Against 8 published barriers of cleanly laid or reacted contacts on bare 6H-SiC, it was 0.39 eV off (root mean square), and 0.18 eV too high on average. Seven more, on oxygen-covered 3C-SiC, were 0.71 eV too low. Over all 15, the difference between two contacts was 0.51 eV off, which is worse than the 0.41 eV of predicting none, and had the right sign in only 12 of 23 pairs that differ by 0.2 eV or more. Most compounds, and interface energies, are unchecked. The calculated gaps are 0.11 to 0.14 eV under the measured ones in Hara's thesis (Kyoto University). So these values are this method's, and aren't known to be a real contact's.", "properties": {}}, "notes": ["with one cell, the barrier is that of the arrangement found, and another search could give a different one", "every interface is clean and at 0 K; the search lets the outer 3 to 4 Å of each crystal mix, which for a reactive metal can take up most or all of the contact, as that may be only 11 Å thick", "the search is short and can miss the lowest arrangement, and the barriers have no image lowering or band bending", "the k-mesh is shifted to leave out the zone's centre, so states at a band's very edge aren't sampled; a negative barrier means that the Fermi level lies in the band, and its size is rough", "VASP supplied the band edges' small steps from the k-mesh to the true extrema, and the spin–orbit shift"], "electron_barrier_eV": 0.97, "hole_barrier_eV": 1.25, "hse06_band_gap_eV": 2.22, "interface_energy_J_per_m2": 1.81, "interface_energy_with_no_reservoir_J_per_m2": 2.9, "values_are": "means over the cells", "cells_without_a_result": 0, "barrier_standard_error_eV": 0.27, "barrier_standard_error_is": "from the 0.27 eV by which such a contact's cells usually scatter", "chemical_potentials_against_the_elements_eV": {"Si": -0.36, "C": -0.36, "Ta": -0.93, "B": -0.78}, "cells": [{"contact_face": "(010)", "contact_strains_percent": [-2.1, -6.3], "area_angstrom2": 37.9, "formula": "C40B24Si44Ta24", "electron_barrier_eV": 0.97, "hole_barrier_eV": 1.25, "interface_energy_J_per_m2": 1.81, "rough_electron_barriers_at_the_semiconductors_upper_and_lower_faces_from_the_field_in_its_middle_eV": [0.91, 1.04], "k_mesh": [4, 4, 1], "largest_force_eV_per_angstrom": 0.044, "relaxation_settled": true, "thickest_mixed_layer_angstrom": 0.0, "contact_atoms": 48, "contact_atoms_over_3.6_angstrom_from_the_semiconductors": 32, "structure_from_the_learned_potential": {"lattice_angstrom": [[6.157, 0.0, 0.0], [0.0, 6.157, 0.0], [-3.063, -1.546, 37.9]], "species": ["Ta", "Ta", "Ta", "Ta", "B", "B", "B", "B", "B", "B", "B", "B", "Ta", "Ta", "Ta", "Ta", "Si", "Si", "Si", "Si", "C", "C", "C", "C", "Si", "Si", "Si", "Si", "C", "C", "C", "C", "Si", "Si", "Si", "Si", "C", "C", "C", "C", "Si", "Si", "Si", "Si", "C", "C", "C", "C", "Si", "Si", "Si", "Si", "C", "C", "C", "C", "Si", "Si", "Si", "Si", "C", "C", "C", "C", "Si", "Si", "Si", "Si", "C", "C", "C", "C", "Si", "Si", "Si", "Si", "C", "C", "C", "C", "Si", "Si", "Si", "Si", "C", "C", "C", "C", "Si", "Si", "Si", "Si", "C", "C", "C", "C", "Si", "Si", "Si", "Si", "Ta", "Ta", "Ta", "Ta", "B", "B", "B", "B", "B", "B", "B", "B", "Ta", "Ta", "Ta", "Ta", "Ta", "Ta", "Ta", "Ta", "B", "B", "B", "B", "B", "B", "B", "B", "Ta", "Ta", "Ta", "Ta"], "cartesian_positions_angstrom": [[1.537, 1.542, -15.248], [4.616, 1.542, -15.248], [4.616, 4.621, -15.248], [1.537, 4.621, -15.248], [3.077, 6.16, -14.42], [6.155, 6.16, -14.42], [6.155, 3.082, -14.42], [3.077, 3.082, -14.42], [4.615, 6.16, -13.484], [1.537, 6.16, -13.484], [1.537, 3.081, -13.484], [4.615, 3.081, -13.484], [6.156, 1.543, -12.568], [3.078, 4.621, -12.568], [3.078, 1.543, -12.568], [6.156, 4.621, -12.568], [4.619, 1.545, -10.358], [4.619, 4.623, -10.358], [1.54, 1.545, -10.358], [1.54, 4.623, -10.358], [4.618, 3.083, -9.256], [1.539, 3.083, -9.255], [4.618, 0.005, -9.256], [1.539, 6.162, -9.256], [3.078, 0.004, -8.176], [3.079, 3.083, -8.176], [6.157, 0.005, -8.176], [-0.0, 3.083, -8.176], [3.078, 4.622, -7.079], [-0.0, 1.543, -7.079], [3.078, 1.543, -7.08], [-0.0, 4.622, -7.08], [4.617, 1.542, -5.993], [4.618, 4.62, -5.993], [1.539, 1.541, -5.993], [1.539, 4.62, -5.993], [1.539, 0.002, -4.898], [1.539, 3.08, -4.898], [4.617, 0.002, -4.898], [4.618, 3.08, -4.898], [3.079, 3.079, -3.81], [3.079, 0.0, -3.81], [6.157, 3.079, -3.81], [6.157, 0.0, -3.81], [3.079, 4.618, -2.721], [3.079, 1.539, -2.721], [6.157, 4.618, -2.721], [6.157, 1.539, -2.721], [4.618, 1.539, -1.633], [4.618, 4.618, -1.633], [1.539, 1.539, -1.633], [1.539, 4.618, -1.633], [4.618, 3.079, -0.544], [4.618, 0.0, -0.544], [1.539, 3.079, -0.544], [1.539, 0.0, -0.544], [0.0, 0.0, 0.544], [0.0, 3.079, 0.544], [3.079, 0.0, 0.544], [3.079, 3.079, 0.544], [0.0, 1.539, 1.633], [0.0, 4.618, 1.633], [3.079, 1.539, 1.633], [3.079, 4.618, 1.633], [1.539, 4.618, 2.721], [1.539, 1.539, 2.721], [4.618, 4.618, 2.721], [4.618, 1.539, 2.721], [1.539, 0.0, 3.81], [1.539, 3.079, 3.81], [4.618, 0.0, 3.81], [4.618, 3.079, 3.81], [3.079, 3.076, 4.902], [3.079, -0.002, 4.902], [6.157, 3.077, 4.902], [6.157, -0.002, 4.902], [6.157, 4.616, 5.989], [0.0, 1.537, 5.989], [3.079, 1.537, 5.989], [3.078, 4.615, 5.989], [4.618, 1.536, 7.084], [4.618, 4.615, 7.084], [1.54, 1.536, 7.085], [1.54, 4.615, 7.085], [4.618, 3.075, 8.171], [1.54, -0.003, 8.171], [1.539, 3.075, 8.171], [4.618, -0.003, 8.171], [6.158, 3.074, 9.269], [6.158, -0.005, 9.268], [3.079, -0.005, 9.269], [3.079, 3.074, 9.268], [6.158, 1.534, 10.349], [6.157, 4.613, 10.349], [3.079, 1.534, 10.349], [3.079, 4.613, 10.349], [1.54, 4.613, 11.45], [4.618, 1.535, 11.45], [4.618, 4.613, 11.45], [1.54, 1.535, 11.45], [4.627, -0.004, 13.667], [1.549, -0.004, 13.667], [4.627, 3.074, 13.667], [1.549, 3.074, 13.667], [0.01, 4.611, 14.578], [0.01, 1.533, 14.578], [3.088, 1.533, 14.578], [3.088, 4.611, 14.578], [1.549, 4.613, 15.514], [1.549, 1.534, 15.514], [4.628, 1.534, 15.514], [4.628, 4.613, 15.514], [0.011, -0.005, 16.337], [3.089, 3.073, 16.337], [3.089, -0.005, 16.337], [0.011, 3.073, 16.337], [1.55, 1.535, 18.199], [1.55, 4.613, 18.199], [4.629, 1.535, 18.199], [4.629, 4.613, 18.199], [3.09, 3.074, 18.995], [3.09, 6.152, 18.995], [0.012, 3.074, 18.995], [0.012, 6.152, 18.995], [1.551, 3.074, 20.0], [1.551, 6.153, 20.0], [4.63, 3.074, 20.0], [4.63, 6.153, 20.0], [3.091, 1.535, 20.793], [3.091, 4.613, 20.793], [0.012, 1.535, 20.793], [0.012, 4.613, 20.793]]}, "structure_relaxed_in_r2scan": {"lattice_angstrom": [[6.157, 0.0, 0.0], [0.0, 6.157, 0.0], [-3.069, -1.544, 38.002]], "species": ["Ta", "Ta", "Ta", "Ta", "B", "B", "B", "B", "B", "B", "B", "B", "Ta", "Ta", "Ta", "Ta", "Si", "Si", "Si", "Si", "C", "C", "C", "C", "Si", "Si", "Si", "Si", "C", "C", "C", "C", "Si", "Si", "Si", "Si", "C", "C", "C", "C", "Si", "Si", "Si", "Si", "C", "C", "C", "C", "Si", "Si", "Si", "Si", "C", "C", "C", "C", "Si", "Si", "Si", "Si", "C", "C", "C", "C", "Si", "Si", "Si", "Si", "C", "C", "C", "C", "Si", "Si", "Si", "Si", "C", "C", "C", "C", "Si", "Si", "Si", "Si", "C", "C", "C", "C", "Si", "Si", "Si", "Si", "C", "C", "C", "C", "Si", "Si", "Si", "Si", "Ta", "Ta", "Ta", "Ta", "B", "B", "B", "B", "B", "B", "B", "B", "Ta", "Ta", "Ta", "Ta", "Ta", "Ta", "Ta", "Ta", "B", "B", "B", "B", "B", "B", "B", "B", "Ta", "Ta", "Ta", "Ta"], "cartesian_positions_angstrom": [[1.539, 1.541, -15.296], [4.617, 1.541, -15.296], [4.617, 4.619, -15.296], [1.539, 4.619, -15.296], [3.078, 6.159, -14.449], [6.157, 6.158, -14.449], [6.157, 3.08, -14.449], [3.078, 3.08, -14.449], [4.618, 6.158, -13.532], [1.539, 6.158, -13.532], [1.539, 3.08, -13.532], [4.618, 3.08, -13.532], [6.157, 1.541, -12.616], [3.078, 4.619, -12.615], [3.078, 1.541, -12.616], [6.157, 4.619, -12.616], [4.618, 1.54, -10.37], [4.618, 4.618, -10.37], [1.539, 1.54, -10.37], [1.539, 4.618, -10.37], [4.618, 3.079, -9.268], [1.539, 3.079, -9.268], [4.618, 0.0, -9.267], [1.539, 6.157, -9.267], [3.078, 0.001, -8.176], [3.078, 3.079, -8.176], [6.157, 0.0, -8.176], [-0.0, 3.079, -8.176], [3.078, 4.618, -7.083], [-0.0, 1.54, -7.083], [3.078, 1.54, -7.083], [-0.0, 4.618, -7.083], [4.618, 1.54, -5.992], [4.617, 4.618, -5.992], [1.539, 1.54, -5.992], [1.539, 4.618, -5.992], [1.539, 0.001, -4.9], [1.539, 3.079, -4.9], [4.618, 0.001, -4.9], [4.618, 3.079, -4.9], [3.079, 3.079, -3.81], [3.079, 0.0, -3.81], [6.157, 3.079, -3.81], [6.157, 0.0, -3.81], [3.079, 4.618, -2.721], [3.079, 1.539, -2.721], [6.157, 4.618, -2.721], [6.157, 1.539, -2.721], [4.618, 1.539, -1.633], [4.618, 4.618, -1.633], [1.539, 1.539, -1.633], [1.539, 4.618, -1.633], [4.618, 3.079, -0.544], [4.618, 0.0, -0.544], [1.539, 3.079, -0.544], [1.539, 0.0, -0.544], [0.0, 0.0, 0.544], [0.0, 3.079, 0.544], [3.079, 0.0, 0.544], [3.079, 3.079, 0.544], [0.0, 1.539, 1.633], [0.0, 4.618, 1.633], [3.079, 1.539, 1.633], [3.079, 4.618, 1.633], [1.539, 4.618, 2.721], [1.539, 1.539, 2.721], [4.618, 4.618, 2.721], [4.618, 1.539, 2.721], [1.539, 0.0, 3.81], [1.539, 3.079, 3.81], [4.618, 0.0, 3.81], [4.618, 3.079, 3.81], [3.079, 3.078, 4.9], [3.079, -0.0, 4.9], [6.157, 3.078, 4.9], [6.157, -0.0, 4.9], [6.157, 4.618, 5.99], [0.0, 1.539, 5.989], [3.079, 1.539, 5.99], [3.079, 4.618, 5.99], [4.618, 1.539, 7.08], [4.618, 4.618, 7.081], [1.539, 1.539, 7.08], [1.539, 4.617, 7.081], [4.618, 3.078, 8.171], [1.54, -0.0, 8.171], [1.54, 3.078, 8.171], [4.618, -0.0, 8.171], [6.158, 3.078, 9.261], [6.158, -0.001, 9.262], [3.079, -0.001, 9.262], [3.079, 3.078, 9.262], [6.158, 1.538, 10.354], [6.158, 4.617, 10.354], [3.079, 1.538, 10.354], [3.079, 4.617, 10.355], [1.54, 4.616, 11.456], [4.619, 1.538, 11.456], [4.619, 4.616, 11.456], [1.54, 1.538, 11.456], [4.626, -0.002, 13.724], [1.548, -0.002, 13.724], [4.626, 3.076, 13.724], [1.548, 3.076, 13.724], [0.009, 4.615, 14.613], [0.009, 1.537, 14.613], [3.087, 1.537, 14.613], [3.087, 4.615, 14.613], [1.548, 4.615, 15.553], [1.548, 1.537, 15.553], [4.627, 1.537, 15.553], [4.627, 4.615, 15.553], [0.009, -0.003, 16.383], [3.088, 3.076, 16.383], [3.088, -0.003, 16.383], [0.009, 3.076, 16.383], [1.549, 1.536, 18.262], [1.549, 4.615, 18.262], [4.627, 1.536, 18.262], [4.627, 4.615, 18.262], [3.088, 3.076, 19.036], [3.088, 6.154, 19.036], [0.01, 3.076, 19.036], [0.01, 6.154, 19.036], [1.549, 3.076, 20.045], [1.549, 6.154, 20.045], [4.627, 3.076, 20.045], [4.627, 6.154, 20.045], [3.088, 1.536, 20.815], [3.088, 4.615, 20.815], [0.01, 1.536, 20.815], [0.01, 4.615, 20.815]]}}], "notes_on_the_results": {"notes": ["the search could add or remove atoms at the chemical potentials given, as if from a reservoir, and the interface energy includes what that gained; had the two crystals been their only source, with pure elements left over, the same cells would give 2.90 J/m², or less if those elements reacted in turn"]}, "run_times": ["structure search with the learned potential PET-MAD, 2 runs (132 to 169 atoms): 567 to 1,066 s each on 16 vCPUs (AMD EPYC, Intel Xeon).", "r²SCAN relaxation in our DFT code (132 atoms): 60 s on 16 vCPUs (AMD EPYC).", "r²SCAN single point in our DFT code (132 atoms): 211 s on 16 vCPUs (AMD EPYC)."]}